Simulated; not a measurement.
{"formula": "Cs3SiF7", "space_group": "P4/mbm", "property": "Seebeck coefficient against doping and temperature", "of": {"carriers": "electrons"}, "method": {"name": "Boltzmann equation at a constant relaxation time, on r²SCAN's bands with spin–orbit coupling", "program": "The DFT code and BoltzTraP2 26.3.1", "known_error": "In our only tests with gaps over 1 eV in r²SCAN, on three oxides and TiCoSb, whose gaps reach 2.2 eV, it fell short of all 14 measured coefficients, typically by a third. Our checks add no k-points between the lines that a note describes, so a value can occasionally be off by several times what they show, above all where many bands cross near an edge, as in a supercell."}, "notes": ["Each mass is that of one parabolic band with as many electrons and the same conductivity or Seebeck coefficient.", "The values without an axis are for grains of all orientations side by side.", "While one sign of carrier conducts, the coefficient depends on how the relaxation time changes with energy, and not on its length. The second set of values has scattering in proportion to the density of states, which in doped crystals missed measurements by more, nearly always falling short, and sometimes had the wrong sign.", "The highest power factor is sought among the dopings of 10¹⁷ to 10²¹ per cm³ that give the coefficient the carriers' own sign, and leave the Fermi level within 0.5 eV of the gap.", "Doping only moves the Fermi level in the static crystal's bands, which is crude at 10²¹ per cm³. Phonon drag and polarons are left out, and whether the crystal can be so doped or so heated isn't calculated.", "The remaining notes are on the crystal's structure and ground state.", "The gap of a halide in r²SCAN is typically 25 to 35% too narrow, by our tests."], "caution": "Some of these results are doubtful; see the notes after them.", "values": {"net_doping_per_cm3": [1e+18, 1e+19, 1e+20, 1e+21], "seebeck_coefficient_microvolt_per_K": {"300 K": [-391, -201, -62, null], "600 K": [-481, -286, -115, null], "900 K": [-534, -337, -156, null]}, "seebeck_coefficient_with_scattering_by_density_of_states_microvolt_per_K": {"300 K": [-346, -161, -39, null], "600 K": [-433, -239, -78, null], "900 K": [-484, -288, -111, null]}, "seebeck_coefficient_by_axis_microvolt_per_K": {"a": {"300 K": [-391, -201, -62, null], "600 K": [-481, -286, -115, null], "900 K": [-534, -338, -156, null]}, "c": {"300 K": [-390, -201, -62, null], "600 K": [-480, -285, -114, null], "900 K": [-533, -336, -155, null]}}, "conductivity_over_relaxation_time_1e18_per_ohm_m_s": {"300 K": [0.062, 0.61, 5.8, null], "600 K": [0.06, 0.59, 5.7, null], "900 K": [0.058, 0.57, 5.5, null]}, "conductivity_over_relaxation_time_by_axis_1e18_per_ohm_m_s": {"a": {"300 K": [0.063, 0.63, 6.0, null], "600 K": [0.061, 0.61, 5.9, null], "900 K": [0.059, 0.59, 5.7, null]}, "c": {"300 K": [0.059, 0.58, 5.5, null], "600 K": [0.057, 0.56, 5.4, null], "900 K": [0.054, 0.54, 5.2, null]}}, "fermi_level_above_the_conduction_band_bottom_eV": {"300 K": [-0.05, 0.02, 0.17, null], "600 K": [-0.16, -0.03, 0.15, null], "900 K": [-0.29, -0.1, 0.13, null]}, "conductivity_mass_in_electron_masses": {"300 K": [0.46, 0.46, 0.48, null], "600 K": [0.47, 0.47, 0.49, null], "900 K": [0.49, 0.49, 0.51, null]}, "seebeck_mass_in_electron_masses": {"300 K": [0.45, 0.45, 0.46, null], "600 K": [0.45, 0.45, 0.46, null], "900 K": [0.46, 0.46, 0.46, null]}, "highest_power_factor_over_relaxation_time_1e10_W_per_m_K2_s": {"300 K": 2.8, "600 K": 7.6, "900 K": 14}, "doping_at_that_power_factor_per_cm3": {"300 K": 3e+19, "600 K": 7e+19, "900 K": 1e+20}, "seebeck_coefficient_at_that_power_factor_microvolt_per_K": {"300 K": -132, "600 K": -134, "900 K": -138}, "gap_of_these_bands_eV": 6.75}, "structure": {"cell": {"a": 8.256, "c": 6.175}, "sites": [["Cs", "2a", 0, 0, 0], ["Cs", "4h", 0.1935, 0.6935, 0.5], ["Si", "2d", 0, 0.5, 0], ["F", "2b", 0, 0, 0.5], ["F", "4g", 0.1452, 0.6452, 0], ["F", "8k", 0.3973, 0.8973, 0.1953]], "relaxed_in": "r²SCAN", "starting_structure": "a measured one from the Crystallography Open Database"}, "ground_state": {"method": "r²SCAN", "program": "dft", "energy_above_hull_meV_per_atom": 0, "magnetic_order": "none"}, "notes_on_the_results": {"notes": ["The bands have a gap of 6.75 eV, against a gap of 6.76 eV without spin–orbit coupling.", "Within 0.3 eV of their bottom, the conduction bands have minima at Γ (one valley).", "The sums count the calculated bands' states within 1.2 eV of the band edges, with BoltzTraP2's limit on the Fermi function's argument (fd._FD_XMAX) set to 60. For the second set, our script finds the mean squared velocity at each energy in bins of 0.005 meV, on up to eight randomly shifted k-meshes.", "BoltzTraP2 interpolated the bands from 415 k-points that symmetry leaves distinct, and misses further points near the edges by about 1 meV. The crystal's lattice planes lie up to 8.3 Å apart, so each k-point near a band edge was put on a line of 16 across the zone, at right angles to those planes. As a check, the sums were repeated with lines of half as many, with other random shifts. That changes the given tables of Seebeck coefficients and conductivities by 1% or less, with a coefficient's size taken as at least 86 μV/K and at most 500.", "A null Seebeck coefficient at one doping is where the Fermi level would lie over 0.5 eV beyond the gap, which wasn't calculated."]}, "run_times": {"this_property": ["r²SCAN+SOC single point with band energies, 3 runs (22 atoms, 24 k-points): from 25 s (bands at 18 k-points) to 67 s (bands at 93 k-points) on 16 vCPUs (AMD EPYC), summing to 2.6 min.", "r²SCAN+SOC single point with band energies (22 atoms, 24 k-points, bands at 244 k-points): 4.9 min on 16 vCPUs (Intel Xeon).", "BoltzTraP2, band interpolation and Boltzmann transport, 2 runs (22 atoms, 10 bands): 12 s (415 irreducible k-points) and 14 s (351 irreducible k-points) on 4 vCPUs (AMD EPYC).", "BoltzTraP2, band interpolation and search for valleys (22 atoms, 10 bands, 177 irreducible k-points): 2 s on 4 vCPUs (AMD EPYC).", "Together these used 2.0 vCPU-hours."]}}